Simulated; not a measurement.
{"formula": "Rb2BaSrBr6", "space_group": "P2_1/c", "property": "band gap", "method": {"name": "HSE06, without phonons or spin–orbit coupling, but for the values that name the coupling", "program": "dft"}, "notes": ["The change that spin–orbit coupling makes to the gap is from HSE06 made self-consistent with it."], "values": {"band_gap_eV": 5.77, "gap_type": "direct", "valence_top_at": "Γ", "conduction_bottom_at": "Γ", "least_direct_gap_eV": 5.77, "band_gap_with_spin_orbit_eV": 5.61, "least_direct_gap_with_spin_orbit_eV": 5.61}, "structure": {"cell": {"a": 7.895, "b": 8.618, "c": 13.97, "beta": 124.15}, "sites": [["Rb", "4e", 0.2848, 0.0871, 0.7509], ["Ba", "2a", 0, 0, 0], ["Sr", "2d", 0.5, 0, 0.5], ["Br", "4e", 0.1271, 0.0471, 0.2576], ["Br", "4e", 0.2517, 0.6851, 0.0635], ["Br", "4e", 0.3921, 0.1984, 0.0661]], "relaxed_in": "r²SCAN+rVV10", "starting_structure": "a calculated one from the Alexandria database"}, "ground_state": {"method": "r²SCAN+rVV10", "program": "dft", "energy_above_hull_meV_per_atom": 50, "band_gap_eV": 5.16, "magnetic_order": "none"}, "notes_on_the_results": {"on_the_method": {"known_error": "In our tests on ten ionic halides to which it gave 4 to 6 eV, HSE06 was 1.1 to 2.6 eV narrower than the measured band gap."}}, "run_times": {"this_property": ["HSE06 single point with band energies (20 atoms, 8 k-points, bands at 5 k-points): 21 s on 32 vCPUs (Intel Xeon).", "HSE06 single point with band energies (20 atoms, 6 k-points, bands at 7 k-points): 32 s on 16 vCPUs (Intel Xeon).", "r²SCAN+SOC single point with band energies (20 atoms, 8 k-points, with a search for the band edges over many further k-points): 30 s on 16 vCPUs (Intel Xeon).", "HSE06+SOC single point (20 atoms, 6 k-points): 2.1 min on 16 vCPUs (Intel Xeon).", "r²SCAN single point (20 atoms, 12 k-points): 13 s on 4 vCPUs (Intel Xeon).", "r²SCAN single point (20 atoms, 60 k-points): 14 s on 16 vCPUs (Intel Xeon).", "r²SCAN single point with band energies (20 atoms, 12 k-points, bands at 55 k-points): 33 s on 16 vCPUs (Intel Xeon).", "r²SCAN single point with band energies (20 atoms, 12 k-points, bands at 5 k-points): 20 s on 4 vCPUs (Intel Xeon).", "Together these used 76 vCPU-minutes."]}}